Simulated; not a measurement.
{"formula": "Ba2PuO2(PO4)2", "space_group": "C2/m", "property": "electric field gradients and quadrupole couplings", "method": {"name": "r²SCAN+U (U = 1 eV on Pu)", "program": "dft", "known_error": "In our tests on 74 crystals, none a known magnet or with a U, 83 quadrupole couplings lay typically 10% from the measured ones, but small ones can be far off, and in four salts with nearly degenerate d orbitals Fe's Mössbauer splittings were mostly 1.6 to 3 times too large."}, "notes": ["The gradients are for atoms at rest. Vzz is the tensor's principal value of largest size. A coupling is the size of eQVzz/h, for the isotope's tabulated quadrupole moment Q (Stone, IAEA, INDC(NDS)-0833, 2021). A site's number counts its element's sites in the structure's order.", "Spin–orbit coupling is left out, which can move the gradients at and beside Pu. In our tests it moved some heavy elements' by next to nothing, and Bi's in Bi₂Se₃ by over half.", "The gradients are those of the magnetic state, whose order, uneven filling of the orbitals or slight distortion can give a site a gradient or an asymmetry that the structure's symmetry forbids. Where it makes a site's atoms differ, the largest is given. An NQR line leaves out the hyperfine field of that order, which would split it.", "The remaining notes are on the crystal's structure and ground state.", "With spin–orbit coupling a gap in r²SCAN+U is usually too narrow, so it needn't be nearer the real one than the gap without.", "r²SCAN+U can choose the wrong magnetic order, or give one to a crystal that really has none."], "caution": "Some of these results are doubtful; see the notes after them.", "values": {"sites": {"Ba": {"Vzz_1e21_V_per_m2": 8.45, "asymmetry": 0.25, "isotope": "137Ba", "quadrupole_coupling_size_MHz": 48.2, "highest_NQR_line_MHz": 24.4}, "Pu": {"Vzz_1e21_V_per_m2": null}, "P": {"Vzz_1e21_V_per_m2": -2.58, "asymmetry": 0.84}, "O1": {"Vzz_1e21_V_per_m2": 3.16, "asymmetry": 0.04, "Vzz_axis": "towards a neighbouring Pu", "isotope": "17O", "quadrupole_coupling_size_MHz": 1.96, "highest_NQR_line_MHz": 0.587}, "O2": {"Vzz_1e21_V_per_m2": 7.13, "asymmetry": 0.15, "Vzz_axis": "towards a neighbouring P", "isotope": "17O", "quadrupole_coupling_size_MHz": 4.42, "highest_NQR_line_MHz": 1.32}, "O3": {"Vzz_1e21_V_per_m2": 7.55, "asymmetry": 0.17, "Vzz_axis": "towards a neighbouring P", "isotope": "17O", "quadrupole_coupling_size_MHz": 4.67, "highest_NQR_line_MHz": 1.39}, "O4": {"Vzz_1e21_V_per_m2": 7.47, "asymmetry": 0.14, "Vzz_axis": "towards a neighbouring P", "isotope": "17O", "quadrupole_coupling_size_MHz": 4.62, "highest_NQR_line_MHz": 1.38}}}, "structure": {"cell": {"a": 12.492, "b": 5.514, "c": 6.96, "beta": 102.9}, "sites": [["Ba", "4i", 0.3354, 0, 0.2928], ["Pu", "2a", 0, 0, 0], ["P", "4i", 0.3518, 0, 0.7788], ["O", "4i", 0.0193, 0, 0.7591], ["O", "4i", 0.2415, 0, 0.6314], ["O", "4i", 0.4478, 0, 0.6781], ["O", "8j", 0.1415, 0.2755, 0.0811]], "relaxed_in": "r²SCAN+U (U = 1 eV on Pu)", "starting_structure": "a guess, made by putting other elements into another crystal's structure, and relaxing or resizing it with learned potentials"}, "ground_state": {"method": "r²SCAN+U", "program": "dft", "energy_above_hull_meV_per_atom": 0, "magnetic_order": "ferromagnetic", "kind_of_order_is_decided_in_this_method": false}, "notes_on_the_results": {"notes": ["In 10²¹ V/m², Vzz comes out as +146 (asymmetry 0.27) at Pu. That isn't given as a value, since the f shell may be partly filled, and this calculation can't be relied on for which of its orbitals are filled.", "By Löwdin's projections, O2's p orbital along the axis of Vzz holds 1.57 electrons, and the two across it 1.75 each on average; O3's p orbital along the axis of Vzz holds 1.56 electrons, and the two across it 1.76 each on average; O4's p orbital along the axis of Vzz holds 1.55 electrons, and the two across it 1.74 each on average. These counts move charge from anions to cations, so they compare only between sites with like neighbours, and to about 0.03 electron. In our tests an imbalance of under 0.2 electron followed the gradient poorly.", "Where the asymmetry is near 1, Vzz's sign and axis say little.", "The remaining notes are on the crystal's structure and ground state.", "The ground state's moments on plutonium are the spins alone, without the orbital moments that spin–orbit coupling brings. The real moments on plutonium, and their order, may be quite different, or they may vanish.", "The magnetic order is undecided, since the lowest states are too close to rank with confidence.", "The electrons with a U may settle in several states, and this is the lowest that a search found in this cell."]}, "run_times": {"this_property": ["r²SCAN+U single point with electric field gradients (15 atoms, 240 k-points, spin-polarised): 31 s on 16 vCPUs (AMD EPYC).", "r²SCAN+U single point (15 atoms, 240 k-points, spin-polarised): 32 s on 16 vCPUs (AMD EPYC).", "Together these used 17 vCPU-minutes."]}}